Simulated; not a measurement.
{"step": "SiBr2CH3* → CH3* + SiBr2*", "face": "Mo₅Si₃(110)", "about": "Part of a network of reactions for the thermal atomic layer deposition of Mo5Si3 on itself. The slab was cut from the crystal at rev-vdW-DF2's lattice (a = 9.661, c = 4.905 Å), and is 6.8 Å thick, with its lowest 39% of atoms held and Si outermost. In rev-vdW-DF2 it had the lowest surface energy of 18 endings of 3 low-index faces that aren't polar, each in its smallest cell, at chemical potentials midway between those of the film's equilibria with its two neighbouring solids. In rev-vdW-DF2's tests of this slab with Cl, CO and an adatom, a finer k-mesh than the energies' moved an energy of adsorption by up to 0.01 eV (0.7%), a wider cell (where the site was the same) by 0.010 eV (0.5%), and more held layers by 0.11 eV (5.8%), where the percentages are of those energies' mean size.", "method": "Plane-wave PAW DFT in our DFT code. rev-vdW-DF2 made the structures and vibrations, from starts that learned potentials proposed, and r²SCAN+rVV10, optB88-vdW and RPBE are single points on those structures. optB88-vdW is close kin to rev-vdW-DF2, so their agreement shows little, and RPBE has no dispersion, so it binds large fragments too weakly. A star marks what is adsorbed. Each fragment is alone in its cell on a clean face, where a film that grows is crowded and rough. Energies are electronic, with no zero-point energy unless they say so. The slab is Mo30Si24, with its lowest 21 atoms held, in a cell of 1.01 nm² by 25 Å, with a dipole correction. Its k-mesh is 2×2 shifted for structures and 3×3 for energies, which are extrapolated from a Gaussian smearing of 0.2 eV. Each energy had a search for lower electronic states. rev-vdW-DF2's also tested for a magnet, and the other methods have spin only where it found one. Wavenumbers are with the slab held still, so by the reduced mass the stretch of a bond to one of its atoms is too low, by up to about half where that atom is much the lighter. Reactants and products are each at their lowest found, and apart, from runs that aren't among those timed here. Atoms count as bonded within 1.22 times the sum of their covalent radii plus 0.1 Å, and hollows of different stacking aren't told apart.", "search": "The learned potential PET-MAD began 18 scans and 40 guesses with the bonds half made, and refined the lowest, which it also tried at 24 other places. Another learned potential climbed from 32 copies of the lowest tops. DFT tried 2 of the lowest paths, and a lower one may exist. Moves between sites and conformers are taken to be faster than the step. One calculator jumped between all these structures, which is the likely cause of any warning on its trajectory's energy.", "known_errors": ["Against 15 barriers of small molecules on Ru, Rh, Ir and NiAl, derived from measurements (three are those of functionals that match molecular beams, one of them RPBE), the mean absolute error was 0.41 eV (46% of the mean size) in rev-vdW-DF2, 0.50 (55%) in r²SCAN+rVV10, 0.35 (39%) in optB88-vdW and 0.16 (18%) in RPBE. On average rev-vdW-DF2 put the 7 from the gas 0.56 eV (77%) too low, the 5 splittings on the surface 0.29 eV (31%) too low and the 3 recombinations 0.28 eV (22%) too high. In rev-vdW-DF2, 29 differences between them of over 0.2 eV (0.87 on average) were 58% off, and 86% had the right sign. So rev-vdW-DF2 missed our pass mark (0.2 eV and 25%, with differences under 50% off and 85% right in sign). RPBE met it. Trends between faces are barely tested. No measured case had a halogen, a precursor or a large ligand, or was on Mo or a silicide.", "A random 162 steps were searched again on PET-MAD alone, about three times as hard and from another seed. In rev-vdW-DF2 its top was over 0.1 eV lower (about 14% of a typical barrier) in 24, and that much higher in 11. Only 10 of the lower ones were converged saddles that lead to the products, and those were at most 0.5 eV lower.", "As a test of the program alone, VASP made r²SCAN+rVV10 single points on the same structures for 1099 steps of smaller fragments without spin. Its barriers differed from our DFT code's by a mean 0.004 eV (0.6% of their mean size), and by at most 0.03."], "outcome": "The top is a saddle that was converged on DFT's forces, with a negative curvature along its mode. DFT relaxations from its two sides gave the structures before and after it. Those could stop at 0.05 eV/Å, so either may be a shelf and no true minimum.", "top_above_the_reactants_eV": {"rev-vdW-DF2": 1.21, "r²SCAN+rVV10": 1.19, "optB88-vdW": 1.26, "RPBE": 1.06, "range": "0.20 eV, 17% of their mean size (0.07 eV without RPBE)"}, "reaction_energy_eV": {"rev-vdW-DF2": -0.17, "r²SCAN+rVV10": -0.2, "optB88-vdW": -0.14, "RPBE": -0.15, "range": "0.06 eV, 36% of their mean size (0.06 eV without RPBE)", "signs": "agree"}, "rates": {"about": "By transition-state theory, at kT/h over the highest in free energy of the top and the two sides, with no tunnelling, diffusion or count of equivalent paths. Where two fragments meet, a constant is per site, and is to be multiplied by both coverages. The adsorbate's atoms vibrate harmonically on a rigid slab, with imaginary modes and those under 50 cm⁻¹ raised to that, which understates the entropy of what is loosely bound.", "°C": [200, 300, 400], "forward": {"rev-vdW-DF2_zero_point_change_to_the_top_eV": -0.05, "rev-vdW-DF2_prefactor_over_the_top_at_300_°C_per_s": "6.0e+12", "log10_rate_constant_per_s": {"rev-vdW-DF2": [0.3, 2.5, 4.1], "r²SCAN+rVV10": [0.6, 2.7, 4.3], "optB88-vdW": [-0.2, 2.1, 3.7], "RPBE": [1.9, 3.8, 5.2], "range": [2.1, 1.7, 1.5], "range_without_RPBE": [0.8, 0.6, 0.6]}}, "backward": {"rev-vdW-DF2_zero_point_change_to_the_top_eV": -0.01, "rev-vdW-DF2_prefactor_over_the_top_at_300_°C_per_s": "7.8e+12", "log10_rate_constant_per_s": {"rev-vdW-DF2": [-1.7, 0.9, 2.7], "r²SCAN+rVV10": [-1.8, 0.8, 2.6], "optB88-vdW": [-2.0, 0.6, 2.5], "RPBE": [0.1, 2.3, 3.9], "range": [2.1, 1.7, 1.4], "range_without_RPBE": [0.3, 0.3, 0.2]}}}, "in_rev-vdW-DF2": {"apart": {"SiBr2CH3*": "Si to 1 Mo; Br to 1 Mo", "SiBr2*": "Si to 2 Mo", "CH3*": "C to 2 Mo; H to 1 Mo"}, "along_the_path": {"before": {"eV_against_the_top_on_the_structures_mesh": -1.2, "parting_C1–Si5_Å": 1.88, "bonded": "Si to 1 Mo; Br to 1 Mo"}, "top": {"eV_against_the_top_on_the_structures_mesh": 0.0, "parting_C1–Si5_Å": 2.18, "bonded": "C to 1 Si; Si to 1 Mo and 1 Si"}, "after": {"eV_against_the_top_on_the_structures_mesh": -1.5, "parting_C1–Si5_Å": 3.97, "bonded": "C to 1 Si; Si to 2 Mo"}}, "at_the_top": {"bonds_to_the_slab_Å": {"C1–Si(s)": [2.22], "Si5–Mo(s)": [2.47], "Si5–Si(s)": [2.59]}, "own_bonds_Å": {"C1–H2": 1.11, "C1–H3": 1.1, "C1–H4": 1.1, "C1–Si5": 2.18, "Si5–Br6": 2.29, "Si5–Br7": 2.29}, "bader_charge_e": -0.43, "bader_charges_e": {"C1": -0.74, "H2": 0.08, "H3": 0.05, "H4": 0.06, "Si5": 1.39, "Br6": -0.64, "Br7": -0.64}, "work_function_eV": {"clean": 4.92, "with_it": 4.93}, "d_band_centre_of_the_bonded_atoms_when_clean_eV": -0.32, "largest_move_of_a_slab_atom_Å": 0.13, "wavenumbers_cm-1": "258i 24 41 48 78 79 142 198 223 257 349 368 413 579 711 1195 1351 1362 2888 2941 3048", "structure_Å": "C1 0.00 0.00 2.26; H2 0.18 -0.64 3.14; H3 0.99 0.46 2.10; H4 -0.75 0.75 2.54; Si5 -0.82 -1.89 1.55; Br6 0.27 -3.32 2.97; Br7 -2.81 -1.53 2.60; Si(s) -0.19 0.12 0.04; Mo(s) -0.65 -2.23 -0.89"}}, "run_times": ["a search for a fragment's poses with the learned potential PET-MAD (61 atoms): 442 s on 16 vCPUs (Intel Xeon).", "a search for a step's saddles with the learned potential PET-MAD (61 atoms): 620 s on 16 vCPUs (Intel Xeon).", "rev-vdW-DF2 search for a saddle and its ends in our DFT code, with the learned potential PET-MAD choosing the steps (61 atoms): 845 s on 16 vCPUs (Intel Xeon).", "rev-vdW-DF2 relaxation of a slab in our DFT code (54 atoms): 20 s on 16 vCPUs (AMD EPYC).", "rev-vdW-DF2 single point on a slab in our DFT code, with a search for lower electronic states, 3 runs (54 to 61 atoms): 17 to 151 s each on 16 vCPUs (AMD EPYC, Intel Xeon).", "r²SCAN+rVV10 single point on a slab in our DFT code, with a search for lower electronic states, 2 runs (54 to 61 atoms): 51 to 177 s each on 16 vCPUs (AMD EPYC, Intel Xeon).", "optB88-vdW single point on a slab in our DFT code, with a search for lower electronic states, 2 runs (54 to 61 atoms): 41 to 43 s each on 16 vCPUs (AMD EPYC, Intel Xeon).", "RPBE single point on a slab in our DFT code, with a search for lower electronic states, 2 runs (54 to 61 atoms): 41 to 58 s each on 16 vCPUs (Intel Xeon).", "searches for saddles and their ends with a learned potential, and not DFT (61 atoms): 30 s on one shared H100.", "rev-vdW-DF2 force constants of an adsorbate by finite differences in our DFT code, 2 runs (61 atoms): 272 to 290 s each on 16 vCPUs (AMD EPYC, Intel Xeon)."]}